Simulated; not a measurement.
{"formula": "MoO3", "space_group": "P2_1/m", "property": "refractive index and optical absorption", "method": {"name": "r²SCAN+rVV10 by independent particles, moved to HSE06's gap, without excitons, local fields, phonons or spin–orbit coupling", "program": "dft", "known_error": "In our tests on 54 crystals with direct gaps over 1.2 eV, it missed the refractive index measured below the gap by 3% on average, while Abbe numbers were about a quarter too high, and absorption near the edge was often only half the measured."}, "notes": ["Local fields would lower the index and the absorption most for light polarised perpendicular to its layers. In our tests on four layered semiconductors, that index less the one within the layers was 0.2 to 0.6 too high, so a large birefringence may be half the real one, and a small one many times too small or of the wrong sign.", "The onsets share the error of HSE06's gap. In our tests on 25 oxides of early transition metals to which it gave 2 to 4 eV, HSE06 missed the measured gap, mostly an edge of absorption, by 0.4 eV on average, and was usually too wide.", "Coordinates of k are in the reciprocal axes of the conventional cell.", "The remaining notes are on the crystal's structure and ground state.", "The gap in r²SCAN+rVV10 is typically 20 to 30% too narrow, by our tests."], "caution": "The crystal's structure or ground state is in some doubt; see the notes after the results.", "values": {"refractive_index_at_long_wavelengths": 2.32, "electronic_permittivity": 5.39, "refractive_index_at_589_nm": 2.41, "refractive_index_at_589_nm_by_polarisation": {"at 51° from c": 2.3, "along b": 2.36, "at 37° from a": 2.57}, "birefringence_at_long_wavelengths": 0.243, "birefringence_at_589_nm": 0.277, "abbe_number": 20, "onset_of_direct_absorption_at_1_per_μm_eV": 4.23, "onset_above_band_gap_eV": 0.94, "onset_of_direct_absorption_at_10_per_μm_eV": 4.43, "direct_absorption_at_589_nm_per_μm": 0, "efficiency_of_an_ideal_solar_cell_0.5_μm_thick_by_direct_absorption_percent": 0.0}, "measured": ["Measured on MoO3 (Pnma): electronic permittivity 5.7.", "Measured on MoO3 (Pnma): electronic permittivity 5.31.", "Measured on MoO3 (Pnma): refractive index 2.3."], "structure": {"cell": {"a": 3.906, "b": 3.677, "c": 7.077, "beta": 103.55}, "sites": [["Mo", "2e", 0.1672, 0.25, 0.2102], ["O", "2e", 0.2275, 0.25, 0.4517], ["O", "2e", 0.5961, 0.25, 0.1778], ["O", "2e", 0.9438, 0.25, 0.8674]], "relaxed_in": "r²SCAN+rVV10", "starting_structure": "a calculated one from the Materials Project"}, "ground_state": {"method": "r²SCAN+rVV10", "program": "dft", "energy_above_hull_meV_per_atom": 24, "magnetic_order": "none"}, "notes_on_the_results": {"notes": ["Every transition is moved up by 1.04 eV, which makes the least direct gap 4.23 eV, as in HSE06. The band gap in HSE06 is 3.29 eV, and without phonons nothing is absorbed between the two.", "The transition across r²SCAN+rVV10's least direct gap, at a point near k = (0.01, 0, 0.32), is weak: its Kane energy 2|p|²/m is 0.52 eV, as a mean over polarisations. The first transition at that point whose mean Kane energy is 1 eV or more lies 0.19 eV higher.", "Some polarisation reaches 1 per μm at 4.23 eV, and at 4.49 eV all of them do, a spread of 0.26 eV.", "Up to 11 eV, the mean ε₂, smoothed, has peaks of 12 at 5.9 eV and 6.9 at 9.3 eV.", "The remaining notes are on the crystal's structure and ground state.", "The crystal lies 24 meV per atom above another structure of this formula, in space group P2_1/c."]}, "run_times": {"this_property": ["HSE06 single point with band energies (8 atoms, 90 k-points, bands at 4 k-points): 43 s on 16 vCPUs (AMD EPYC).", "r²SCAN+rVV10 single point with independent-particle optics, 2 runs (8 atoms, 168 k-points): 11 s (1 k-point for the optics, 23 empty bands) and 6.8 min (33 empty bands) on 4 vCPUs (AMD EPYC).", "Together these used 39 vCPU-minutes."]}}